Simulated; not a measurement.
{"title": "A matched pair for the selective deposition of Ru: RuO₄, with butanal as the inhibitor, on TiN(100) and on Si₃N₄", "precursor": "RuO₄ [ruthenium tetroxide]", "inhibitor": "butanal", "co-reactant": "H₂ [hydrogen]", "series": ["Selective deposition: each precursor, after butanal, on two surfaces. The first is bare TiN(100), and the second is amorphous Si₃N₄ with 4.3 NH₂ and 4.3 NH per nm²", "Selective deposition: RuO₄ [ruthenium tetroxide], after each inhibitor, on two surfaces. The first is bare TiN(100), and the second is amorphous Si₃N₄ with 4.3 NH₂ and 4.3 NH per nm²"], "method": "Plane-wave PAW DFT, on periodic slabs. Learned potentials quenched any glass and proposed the poses and paths, and r²SCAN+rVV10 refined the lowest, so it gives the structures, bond lengths and charges. The other functionals' energies are single points on those structures, with hybrids only where the slab has a gap. A lower pose or path may exist, and only a few sorts of first reaction were searched. On a layer those were up to three sorts at what is left of the surface, and one attack on the inhibitor.", "known_errors": "Such calculations failed our test of whether they predict a measured selectivity. A kinetic rule, which we fixed beforehand, turned their energies into a call of growth on one surface, on the other, or with no selectivity. It was right for 22 of 50 published cases (44%), where always saying “no selectivity” is right for 25. Of the 25 selective cases it got 6 and had 3 backwards, and it called 9 of the other 25 selective. Where all the functionals agreed it was right for 19 of 38. On 24 further cases it got 11, as does that same guess. This tests the slabs, the energies and that rule together, and says nothing of any one energy's accuracy. The simpler comparisons of rates that are given here weren't tested themselves, and neither they nor the methods' agreement should be read as a forecast of whether or where a film grows. Each surface is one small, ideal patch, which is taken to stay as it is. A rate is that of the most reactive site that was found, however scarce, so a face with few such sites can seem as reactive as one with many. Steps, grain boundaries, dirt, later reactions, the precursor's decomposition in the gas and the growth of nuclei are left out, so a ratio of first steps' rates isn't a film's selectivity. This method's transition states missed our check against measurements: r²SCAN+rVV10 put 18 of 19, mostly of small molecules on silicon and metals, lower against the gas than experiments do, and was off by 0.38 eV on average (76% of their mean size, or 3.7 decades in a rate at 250 °C), and rev-vdW-DF2 by 0.30 eV (59%). A second check judged r²SCAN+rVV10's mean errors by pass marks that we fixed beforehand. Its measurements are mostly of small molecules, and its desorptions mostly of weakly bound ones, near 200 K. The 55 free-energy barriers to desorption from metals were 22% off, mostly too high, which passes, but is no better than guessing one value for all (rev-vdW-DF2 was 30% off, mostly too low, and misses). Without Au and Ag r²SCAN+rVV10's error is 32%, which would miss. The 31 on bare oxides and graphite were 18% off, which passes (rev-vdW-DF2 was 29% off, and misses). The 20 prefactors of desorption were 1.5 decades off, mostly too high, which only just passes, but is no better than guessing one value for all. The 16 free-energy barriers to a first reaction on metals were 26% off, mostly too low, which misses (rev-vdW-DF2 was 26% off, mostly too low, and misses). The 14 free-energy barriers to a layer's decomposition on metals were 51% off, mostly too high, which misses, and is no better than guessing one value for all (rev-vdW-DF2 was 50% off, and misses). The worst was four times too high, in a perfect layer that left its fragments no free site, and 3 more layers gave no value. The 10 chances that a precursor reacts at a collision were 4.2 decades off, too high in 8, which misses, and is no better than guessing one value for all (rev-vdW-DF2 was 4.0 decades off, too high in 8, and misses). About half of those references are our estimates from the dose that saturates a face, whereas the calculation is for its best site. The 12 chances that H₂ or CH₄ reacts at a collision with a metal were 1.6 decades off, too high in 12, which passes (rev-vdW-DF2 was 1.0 decades off, too high in 10, and passes). The 43 full layers' densities were 27% off, which misses. On metals the outcome was right for 42 of 43 molecules that react on heating, and 18 of 27 that leave whole, which misses. Another 5 of its slowest cases hadn't ended. No rate was checked for a precursor of Mo, Ru or Hf, on a native oxide, or for any precursor on a layer. The Si₃N₄ slab isn't in its lowest form. The values here count from the slab as it was prepared, unless they say otherwise.", "definitions": "Energies are electronic ones, in eV, with no zero-point term. A binding energy, a top and a reaction energy count from the surface and the molecule apart, and are negative where they lie lower. A reaction's top is its highest saddle, or what stands in for one, and its products may lie higher still. Its barrier is that top above the whole molecule's bound state, as it's given. No barrier was searched between that state and the gas or a path's start, so the desorption barrier is taken as the binding's size. A reaction's values are those of the site where its path was followed, and its product may lie lower at another. A table of the fastest reaction's rates takes each method's own fastest at each temperature. But on a layer each reaction's way in from the gas was followed too, and gives the top where it's the harder step. A layer's loss counts from the intact layer, with any co-reactant apart. It's that of one of the better-held molecules, so a weaker one may go sooner, and the last ones later. A method that has no value for it is given r²SCAN+rVV10's in the fates. Those and the uptakes are a freshly dosed layer's, before any co-reactant. A star marks what is bound to the surface, and ·H a molecule or ligand that has taken up a hydrogen.", "rates": {"about": "Rates are by transition-state theory, from each named method's energies on r²SCAN+rVV10's structures, with a value for each temperature. The spread is the range of the methods' logarithms. rev-vdW-DF2 and optB88-vdW are close kin, so their agreement shows little. Gases are ideal, with their translation, rigid rotation, symmetry number and spin. Calculated vibrations are r²SCAN+rVV10's harmonic ones, of the whole molecule and of the surface's light atoms that it engages. A small imaginary one counts as real, and any under 50 cm⁻¹ is raised to that. Vibrations from the clean face are r²SCAN+rVV10's harmonic ones for the same sort of state without the inhibitor, so they leave out any entropy that crowding takes. Estimated vibrations come from a rule of ours, which turns a gas's rigid motions into soft vibrations and is fitted to calculated ones, so their prefactors are only typical ones. On 919 calculated states, most of them outside that fit, it misses the free energy's thermal part by 12% on average (about 13-fold in a rate at 280 °C), and by far more with bulky ligands, so it's shifted to match a like calculated state where there is one. Every site is taken to cover 0.2 nm², to match the calculated one, to ignore its neighbours and to trap each molecule that strikes it while it's empty. Desorption follows from that by detailed balance. “At once” marks a constant over kT/h, about 10¹³ s⁻¹, where this theory fails and no spread is given. A reaction's rate is how fast an unreacted site is converted for good, if that were its only reaction. A product can fall back until its by-product leaves, or until a further step uses it up, which is assumed to take a second. Only the time that a site spends unreacted is counted, so a rate can exceed that step's. A layer's group that leaves as a molecule counts as lost only once it's in the gas. An H atom that splits off an arriving molecule on a metal is assumed not to return. The rate includes the wait for a molecule, so it can't exceed the collisions, and methods that all reach that limit may still differ on the barrier. Tunnelling, other conformers and a weakly bound molecule's free gliding are left out, so the spread isn't the whole error. These are single steps on an ideal face, and not rates of growth.", "celsius": [150, 250, 350], "pressures_Pa": {"precursor": 10, "inhibitor": 100, "co-reactant": 100}}, "surfaces": {"TiN(100)": {"is": "bare TiN(100)", "work_function_eV": {"r²SCAN+rVV10": 2.79}}, "Si₃N₄": {"is": "amorphous Si₃N₄ with 4.3 NH₂ and 4.3 NH per nm²", "note": "This is one patch of 1.2 nm² of one glass, whose sites differ from each other and from other patches'. Its top has tetrahedra that share an edge, which may be unusually reactive.", "slab's_band_edges_from_the_vacuum_eV": {"r²SCAN+rVV10": {"highest_filled": -4.53, "lowest_empty": -0.76}, "HSE06-D3(BJ)": {"highest_filled": -5.15, "lowest_empty": -0.75}}}}, "precursor_on_the_clean_surfaces": {"TiN(100)": {"cell": "1.16 nm², 104 atoms before the gas, 3×3 k-points and 540 eV", "doubts": ["Some of these results are doubtful; see the notes after them."], "whole_molecule": {"held_by": "4 bonds between its O and the face's Ti and 1 bond between its Ru and the face's N", "shortest_distances_Å": {"its O to the face's Ti": 1.73, "its Ru to the face's N": 1.98}, "its_most_stretched_bond": "Ru–O, by 22%", "bader_charge_of_the_bound_molecule_e": -2.63, "binding_energy_eV": {"r²SCAN+rVV10": -8.75, "rev-vdW-DF2": -7.29, "optB88-vdW": -7.72, "spread": "1.46 eV (17%)"}, "vibrations": "calculated", "desorption": {"log10_rate_constant_per_second": {"r²SCAN+rVV10": [-85.8, -66.1, -52.7], "rev-vdW-DF2": [-68.4, -51.9, -40.8], "optB88-vdW": [-73.5, -56.1, -44.3], "spread": [17.4, 14.2, 11.9]}}}, "fastest_reaction_by_r²SCAN+rVV10_at_250_C": {"equation": "RuO₄ → RuO₂* + O* + O*, in which further bonds part too", "doubts": ["Some of these results are doubtful; see the notes after them."], "sort": "scission of its Ru–O bond", "lengths_at_its_top_Å": {"Ru–O, parting": 2.93}, "bader_charge_of_the_gas's_atoms_at_its_end_e": -3.13, "reaction_energy_eV": {"r²SCAN+rVV10": -7.85, "rev-vdW-DF2": -6.43, "optB88-vdW": -6.95, "spread": "1.42 eV (18%)"}, "vibrations": "calculated", "notes_on_the_results": {"doubts": ["By r²SCAN+rVV10 at 250 °C its product mostly falls back, so its rate rests on the assumed further step, and would be higher if that is quicker.", "One of its bonds parts where no saddle was located, so its saddle is that of another stage.", "Bonds other than its own changed too, and the energies include that."]}}, "notes_on_the_results": {"doubts": ["The bound molecule has a bond far longer than in the gas (Ru–O, by 22%), so it's only loosely called whole."]}}, "Si₃N₄": {"cell": "1.16 nm², 105 atoms before the gas, 1×1 k-points and 540 eV", "doubts": ["Some of these results are doubtful; see the notes after them."], "whole_molecule": {"held_by": "2 bonds between its O and the face's Si and 2 bonds between its Ru and the face's N", "shortest_distances_Å": {"its O to the face's Si": 1.71, "its Ru to the face's N": 2.25}, "its_most_stretched_bond": "Ru–O, by 12%", "bader_charge_of_the_bound_molecule_e": -1.37, "binding_energy_eV": {"r²SCAN+rVV10": -1.02, "rev-vdW-DF2": -0.7, "optB88-vdW": -0.89, "HSE06-D3(BJ)": -0.78, "spread": "0.32 eV (31%)"}, "vibrations": "calculated", "desorption": {"log10_rate_constant_per_second": {"r²SCAN+rVV10": [6.9, 9.0, 10.4], "rev-vdW-DF2": [10.8, 12.2, 13.1], "optB88-vdW": [8.5, 10.3, 11.5], "HSE06-D3(BJ)": [9.8, 11.4, 12.4], "spread": [3.9, 3.2, 2.7]}}}, "fastest_reaction_by_r²SCAN+rVV10_at_250_C": {"equation": "RuO₄ → RuO₄*, with new covalent bonds", "doubts": ["Some of these results are doubtful; see the notes after them."], "sort": "a reaction in which the face's Si–N bond parts", "lengths_at_its_top_Å": {"Si–N, parting": 2.58, "O–N, forming": 2.94, "O–Si, forming": 3.66}, "bader_charge_of_the_gas's_atoms_at_its_end_e": -1.26, "reaction_energy_eV": {"r²SCAN+rVV10": -1.44, "rev-vdW-DF2": -0.91, "optB88-vdW": -1.12, "HSE06-D3(BJ)": -1.99, "spread": "1.08 eV (75%)"}, "vibrations": "calculated and estimated", "notes_on_the_results": {"doubts": ["Its top has no imaginary vibration among the atoms that were moved, so it's very flat, or needs more of the face to move.", "Its reaction energy is that of a lower form of the product, to which no way was calculated."]}}, "other_reactions": [{"equation": "N–H* + RuO₄ → N–RuO₃(OH)*", "doubts": ["Some of these results are doubtful; see the notes after them."], "r²SCAN+rVV10": {"reaction_energy_eV": -0.33}, "notes_on_the_results": {"doubts": ["At 250 °C its product mostly falls back.", "The total spin changes on its way, and that crossing wasn't calculated.", "A path with a saddle 0.94 eV lower was passed over, for its poorer product or its other stages."]}}], "notes_on_the_results": {"doubts": ["In r²SCAN+rVV10 both the bound molecule and the face have gained spin, so an electron has probably moved between them, and the binding includes that.", "D3's coefficients for Ru switch near these structures, by a step of about 0.11 eV for each such atom, so HSE06-D3(BJ)'s values are less sure.", "The program warned of the electronic state or energy of the bound molecule (changed order)."]}}}, "inhibitor_on_the_clean_surfaces": {"TiN(100)": {"cell": "1.16 nm², 104 atoms before the gas, 3×3 k-points and 540 eV", "whole_molecule": {"held_by": "1 bond between its O and the face's Ti and 1 bond between its C and the face's Ti", "shortest_distances_Å": {"its O to the face's Ti": 1.83, "its C to the face's Ti": 2.26}, "its_most_stretched_bond": "C–O, by 19%", "bader_charge_of_the_bound_molecule_e": -1.01, "binding_energy_eV": {"r²SCAN+rVV10": -1.59, "rev-vdW-DF2": -1.19, "optB88-vdW": -1.39, "spread": "0.40 eV (25%)"}, "vibrations": "calculated", "desorption": {"log10_prefactor_per_second_at_250_C": 18.6, "log10_rate_constant_per_second": {"r²SCAN+rVV10": [0.4, 3.9, 6.2], "rev-vdW-DF2": [5.1, 7.7, 9.4], "optB88-vdW": [2.8, 5.8, 7.9], "spread": [4.7, 3.8, 3.2]}}}, "fastest_reaction_by_r²SCAN+rVV10_at_250_C": {"equation": "butanal → C₄H₇O* + H*, by C–H scission, on the face's metal atoms", "doubts": ["Some of these results are doubtful; see the notes after them."], "sort": "scission of one of its C–H bonds on the face's metal atoms", "lengths_at_its_top_Å": {"C–H, parting": 1.64}, "bader_charge_of_the_gas's_atoms_at_its_end_e": -1.18, "vibrations": "calculated", "log10_prefactor_per_second_at_250_C": 13.5, "notes_on_the_results": {"doubts": ["By r²SCAN+rVV10 at 250 °C its H could return within a second, so its rate holds only if that H is carried off."]}}, "other_reactions": [{"equation": "butanal → C₄H₈O*, with new covalent bonds", "notes_on_the_results": {"doubts": ["At 250 °C its product mostly falls back."]}}, {"equation": "butanal → C₄H₇O* + H*, by C–H scission, with the H going to the face's N", "notes_on_the_results": {"doubts": ["At 250 °C its product mostly falls back."]}}]}, "Si₃N₄": {"cell": "1.16 nm², 105 atoms before the gas, 1×1 k-points and 540 eV", "whole_molecule": {"held_by": "1 hydrogen bond between its O and the face's H", "shortest_distances_Å": {"its O to the face's H": 2.05}, "bader_charge_of_the_bound_molecule_e": -0.04, "binding_energy_eV": {"r²SCAN+rVV10": -0.71, "rev-vdW-DF2": -0.63, "optB88-vdW": -0.8, "HSE06-D3(BJ)": -0.74, "ωB97M-V": -0.75, "spread": "0.17 eV (24%)"}, "vibrations": "calculated", "desorption": {"log10_prefactor_per_second_at_250_C": 17.0, "log10_rate_constant_per_second": {"r²SCAN+rVV10": [9.8, 11.2, 12.1], "rev-vdW-DF2": [10.9, 12.0, 12.8], "optB88-vdW": [8.8, 10.4, 11.4], "HSE06-D3(BJ)": [9.5, 11.0, 11.9], "ωB97M-V": [9.4, 10.9, 11.8], "spread": [2.1, 1.6, 1.4]}}}, "fastest_reaction_by_r²SCAN+rVV10_at_250_C": {"equation": "butanal → C₄H₈O*, with new covalent bonds", "sort": "a reaction in which the face's Si–N bond parts", "lengths_at_its_top_Å": {"Si–N, parting": 1.89, "O–Si, forming": 2.53, "C–N, forming": 1.55}, "bader_charge_of_the_gas's_atoms_at_its_end_e": -0.49, "vibrations": "calculated", "log10_prefactor_per_second_at_250_C": 11.2}, "other_reactions": [{"equation": "N–H* + butanal → N–(butanal·H)* (one of its paths)", "doubts": ["Some of these results are doubtful; see the notes after them."], "notes_on_the_results": {"doubts": ["At 250 °C its product mostly falls back.", "A neighbouring proton served, and at the path's end its group hasn't got the reacting group's own in return.", "Its reaction energy is that of a lower form of the product, to which no way was calculated."]}}, {"equation": "N–H* + butanal → N–(butanal·H)* (one of its paths)", "doubts": ["Some of these results are doubtful; see the notes after them."], "notes_on_the_results": {"doubts": ["Its reaction energy is that of a lower form of the product, to which no way was calculated."]}}, {"equation": "NH₂* + butanal → N=C₄H₈* + H₂O"}]}}, "inhibitor_layers": {"TiN(100)": {"form": "a layer of C₄H₇O from butanal, held by O–Ti bonds (butanal → C₄H₇O* + ½ H₂)", "molecules_in_the_cell": 10, "molecules_per_nm2": 5.6, "height_Å": 6.5, "bonds_to_the_face": {"O–Ti": {"for_each_molecule": 1.0, "mean_Å": 1.87}, "C–Ti": {"for_each_molecule": 0.2, "mean_Å": 2.59}}, "share_of_the_face_hidden_from_above": 0.99, "widest_opening_from_above_Å": 0.6, "widest_opening_with_one_missing_Å": 0.5, "energy_of_adding_the_first_eV": {"r²SCAN+rVV10": -1.5, "rev-vdW-DF2": -1.24, "optB88-vdW": -1.39, "spread": "0.26 eV (17%)"}, "loss_by_H₂": {"equation": "C₄H₇O* + H₂ → butanal + H*", "doubts": ["Some of these results are doubtful; see the notes after them."], "note": "In r²SCAN+rVV10 its top is crossed far faster than this, and the rate is set by the escape of what leaves.", "reaction_energy_with_the_by_product_adsorbed_eV": {"r²SCAN+rVV10": 0.52, "rev-vdW-DF2": 0.58, "optB88-vdW": 0.53, "spread": "0.06 eV (12%)"}, "reaction_energy_with_the_by_product_in_the_gas_eV": {"r²SCAN+rVV10": 1.76, "rev-vdW-DF2": 1.54, "optB88-vdW": 1.75, "spread": "0.22 eV (12%)"}, "vibrations": "calculated", "log10_rate_per_molecule_per_second": {"r²SCAN+rVV10": [-11.5, -7.4, -4.7], "rev-vdW-DF2": [-8.9, -5.3, -3.1], "optB88-vdW": [-11.4, -7.3, -4.7], "spread": [2.6, 2.1, 1.6]}, "notes_on_the_results": {"doubts": ["The layer is crowded, in that its weakest molecule gains 0.4 eV less than a lone one in r²SCAN+rVV10. Any one molecule's loss can relieve that, so a fast loss may only thin the layer."]}}}, "Si₃N₄": {"doubts": ["Some of these results are doubtful; see the notes after them."], "height_Å": 5.4, "bonds_to_the_face": {"C–N": {"mean_Å": 1.43}, "O–Si": {"mean_Å": 1.67}}, "face's_protons_left_in_the_cell": {"N–H": 15}, "energy_of_adding_the_first_eV": {"r²SCAN+rVV10": -1.64, "rev-vdW-DF2": -1.47, "optB88-vdW": -1.55, "HSE06-D3(BJ)": -1.67, "ωB97M-V": -1.63, "spread": "0.20 eV (12%)"}, "notes_on_the_results": {"doubts": ["By r²SCAN+rVV10 this form wouldn't be taken up in 100 s at 100 Pa and then stay for a second, between 100 and 300 °C, so the layer may not form.", "The layer that we call full hides 18% of the face, not counting the face's own groups, and has an opening 9.6 Å wide. One more molecule can be added, and only our criterion on its energy stops the layer there."]}}}, "precursor_on_a_full_layer": {"TiN(100)": {"cell": "1.78 nm², with 280 atoms in the slab and its layer, 2×2 k-points and a cutoff of 540 eV", "doubts": ["Some of these results are doubtful; see the notes after them."], "not_searched": ["No further reaction was searched, since in the learned potential the precursor reacts freely with the face itself."], "whole_molecule": {"held_by": "the charge that it has traded with the surface, with no bond or hydrogen bond, going by distances", "shortest_distances_Å": {"its O to an inhibitor's H": 2.41}, "height_of_its_Ru_above_the_undisturbed_layer's_highest_heavy_atom_Å": -0.5, "bader_charge_of_the_bound_molecule_e": -0.58, "binding_energy_eV": {"r²SCAN+rVV10": -1.06, "rev-vdW-DF2": -0.85, "optB88-vdW": -1.11, "spread": "0.26 eV (25%)"}, "vibrations": "estimated", "desorption": {"log10_prefactor_per_second_at_250_C": 15.4, "log10_rate_constant_per_second": {"r²SCAN+rVV10": [4.1, 6.3, 7.7], "rev-vdW-DF2": [6.6, 8.3, 9.4], "optB88-vdW": [3.5, 5.8, 7.3], "spread": [3.1, 2.5, 2.1]}}}, "notes_on_the_results": {"doubts": ["The bound precursor is partly or wholly an ion, with no bond to the face or the layer. Such ions repel, so this binding holds only for about one to a cell, and doesn't show that they would fill the sites. No hybrid checked that transfer of charge, which semilocal functionals tend to overstate."]}}, "Si₃N₄": {"note": "These take the layer as given, though r²SCAN+rVV10 doesn't show it to stay at 150 or 250 or 350 °C.", "cell": "1.16 nm², with 118 atoms in the slab and its layer, 1×1 k-points and a cutoff of 540 eV", "not_searched": ["The layer leaves no site for a reaction in which the face's Si–N bond parts.", "The clean face's reaction N–H* + RuO₄ → N–RuO₃(OH)* wasn't searched here."], "whole_molecule": {"held_by": "hydrogen bonding of its O to the face's H", "shortest_distances_Å": {"its O to the face's H": 2.15}, "height_of_its_Ru_above_the_undisturbed_layer's_highest_heavy_atom_Å": -3.3, "bader_charge_of_the_bound_molecule_e": -0.27, "binding_energy_eV": {"r²SCAN+rVV10": -0.8, "rev-vdW-DF2": -0.62, "optB88-vdW": -0.83, "HSE06-D3(BJ)": -0.73, "spread": "0.21 eV (26%)"}, "vibrations": "estimated", "desorption": {"log10_prefactor_per_second_at_250_C": 15.4, "log10_rate_constant_per_second": {"r²SCAN+rVV10": [7.2, 8.8, 9.9], "rev-vdW-DF2": [9.4, 10.5, 11.3], "optB88-vdW": [6.9, 8.5, 9.6], "HSE06-D3(BJ)": [8.0, 9.5, 10.4], "spread": [2.5, 2.0, 1.7]}}}, "fastest_reaction_by_r²SCAN+rVV10_at_250_C": {"equation": "[C₄H₇O]H* + RuO₄ → [C₄H₇O]ORuO₂(OH)*, where the inhibitor's group is in square brackets", "sort": "an attack at a C–H bond of the inhibitor's, whose carbon is bonded to C, N and O", "lengths_at_its_top_Å": {"C–H, parting": 1.27, "H–O, forming": 1.49, "C–O, forming": 3.1}, "reaction_energy_eV": {"r²SCAN+rVV10": -2.09, "rev-vdW-DF2": -1.7, "optB88-vdW": -1.84, "HSE06-D3(BJ)": -2.75, "spread": "1.05 eV (50%)"}, "vibrations": "calculated and estimated", "log10_prefactor_per_second_at_250_C": 12.7}}}, "precursor_on_a_layer_with_one_molecule_missing": {"Si₃N₄": "The cell holds one molecule, so this is the clean surface."}, "comparison": {"about": "These are calculated steps on ideal slabs, and no forecast of whether or where a film grows, even where the methods agree. A rule that we built on such steps called 22 of 50 published cases of selective deposition rightly (44%), where always saying “no selectivity” gets 25. What follows comes from the same states as the rates above. The precursor's uptake is how often an empty site gains it for at least a second. Where the bound molecule stays that long, every collision is assumed to count, less any that a calculated saddle before that state turns back. Otherwise it's the collisions times the chance of its likeliest reaction that leaves its central atom there. It has a range where a product can fall back or carry that atom off, or where the whole molecule, if it ignored its neighbours, would fill most sites but leaves within a second, as the further step that uses that state up takes a second or no time. Where r²SCAN+rVV10 has a by-product leave within that second, its calculated exit is the further step, and gives no range. By our own criterion the inhibitor stays where a lone molecule takes the layer's form within 100 s at 100 Pa, and then can't return to the gas within a second. A form that loses an H to a metal, or an acidic one to a bare metallic nitride's N or a metal's adsorbed O (whose hop to the metal is assumed), stays instead unless it's over 0.2 eV uphill in free energy, with that H adsorbed or gone as H₂ at 0.1 Pa, and always where we lack the H's energy. The layer is then taken to be complete, unless heat removes one of its molecules, or takes one over the top of a scission on a metal (other than a β hydrogen's), within a second, which may only thin it, and the precursor then has no rate. Nor has it where a form that wouldn't last crosses such a top, or loses one of two fragments other than H, sooner than it returns to the gas. Otherwise, where no form stays the surface is taken to be clean, though a few molecules may still break there, and where only another form does, whose layer wasn't calculated, the precursor has no rate. A layer is full by our own cut-off on what a further molecule gains, and a missing molecule's site is as it was before the inhibitor came. Further bonds, cross-links and reactions of a molecule's leftover ligands are left out, and only a few sorts of loss were searched. A form that has given off a by-product is assumed not to return, though on a hydroxylated oxide it might, by taking a neighbouring OH's proton.", "the_inhibitor's_fate": {"TiN(100)": {"note": "These leave out its decomposition, which has no calculated rate.", "r²SCAN+rVV10": ["stays unless it decomposes", "stays unless it decomposes", "stays unless it decomposes"], "rev-vdW-DF2": ["stays unless it decomposes", "stays unless it decomposes", "stays unless it decomposes"], "optB88-vdW": ["stays unless it decomposes", "stays unless it decomposes", "stays unless it decomposes"]}, "Si₃N₄": {"note": "These leave out its decomposition, which has no calculated rate.", "r²SCAN+rVV10": ["reacts too slowly to stay", "reacts too slowly to stay", "reacts too slowly to stay"], "rev-vdW-DF2": ["reacts too slowly to stay", "reacts too slowly to stay", "doesn't stay"], "optB88-vdW": ["reacts too slowly to stay", "reacts too slowly to stay", "doesn't stay"], "HSE06-D3(BJ)": ["reacts too slowly to stay", "reacts too slowly to stay", "stays"], "ωB97M-V": ["reacts too slowly to stay", "reacts too slowly to stay", "reacts too slowly to stay"]}}, "log10_of_the_precursor's_uptake_on_TiN(100)_over_that_on_Si₃N₄": {"without the inhibitor": {"r²SCAN+rVV10": ["7.5 to 10.4", "6.9 to 9.2", "6.4 to 8.4"], "rev-vdW-DF2": [9.5, 9.0, "7.8 to 10.1"], "optB88-vdW": [7.9, 7.3, "6.7 to 8.4"], "spread": [2.5, 2.1, 1.7]}}, "at_250_C": {"the inhibitor": "By r²SCAN+rVV10, on TiN(100) the inhibitor stays unless it decomposes, and on Si₃N₄ it reacts too slowly to stay. On TiN(100) the layer's form lasts only if the H that it loses is carried off. On TiN(100) no rate is given for the layer's loss by heat. On Si₃N₄ the inhibitor would react in about 10^2.4 s, so a longer dose or a slightly lower barrier would leave some of it.", "without the inhibitor": "By r²SCAN+rVV10, on TiN(100) the precursor binds by 8.8 eV and stays, and is assumed to be taken up at every collision, which is an upper limit, as any barrier on its way in is left out. On TiN(100) its bound state already has a bond far longer than in the gas, and so is partly reacted. On Si₃N₄ the precursor is taken up by reacting (RuO₄ → RuO₄*, with new covalent bonds), at about 10^-5 s⁻¹, or at about 10^-3 s⁻¹ if the product of another path (N–H* + RuO₄ → N–RuO₃(OH)*), which can fall back, is used up at once. Its calculated uptake is at least tenfold faster on TiN(100) by all 3 methods."}}, "run_times": {"about": "Measured hours of all the calculations that this pair draws on, most of which other records share. A card is a GPU.", "programs": ["dft", "dft", "PET-MAD-S 1.6.0", "simple-dftd3 1.7"], "r²SCAN+rVV10": {"core_hours": 1678.97}, "rev-vdW-DF2": {"core_hours": 183.5}, "optB88-vdW": {"core_hours": 189.96}, "HSE06-D3(BJ)": {"core_hours": 0.92, "card_hours": 0.19}, "ωB97M-V": {"core_hours": 11.57, "card_hours": 0.17}, "searches, and other runs": {"core_hours": 745.09, "card_hours": 0.23}}}